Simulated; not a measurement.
{"formula": "Sc3RuAl2", "space_group": "P4/mmm", "property": "Mössbauer parameters", "of": {"nucleus": "99Ru"}, "method": {"name": "r²SCAN", "program": "dft", "known_error": "In our tests its isomer shifts missed 11 measured ones by 0.06 mm/s on average, of a range of 1.9."}, "notes": ["The parameters are for atoms at rest. Velocities are for the γ ray of 89.4 keV. The coupling is eQVzz, for the excited level's tabulated quadrupole moment Q of +231 mb (Stone, IAEA, INDC(NDS)-0833, 2021).", "The isomer shift is against Ru metal, from the density at the nucleus by a straight line that is fitted to the measured shifts of 11 sites. Four of those are complex ions, which we calculated in salts of our own choice. We haven't compared this nucleus's calculated couplings with measured ones."], "structure": {"cell": {"a": 3.31, "c": 10.011}, "sites": [["Sc", "1a", 0, 0, 0], ["Sc", "2g", 0, 0, 0.3513], ["Ru", "1d", 0.5, 0.5, 0.5], ["Al", "2h", 0.5, 0.5, 0.1766]], "relaxed_in": "r²SCAN", "starting_structure": "a calculated one from the Alexandria database"}, "values": {"sites": {"Ru": {"isomer_shift_mm_per_s": -0.08, "quadrupole_coupling_mm_per_s": 0.14, "Vzz_1e21_V_per_m2": 1.8, "asymmetry": 0, "Vzz_axis": "along c"}}}, "ground_state": {"method": "r²SCAN", "program": "dft", "energy_above_hull_meV_per_atom": 0, "magnetic_order": "none"}, "notes_on_the_results": {"notes": ["By Löwdin's projections, Ru's d orbitals hold 7.50 electrons, and dxy + dx²−y² − (dxz + dyz)/2 − dz² is +0.04, with z along the axis of Vzz. These counts move charge from anions to cations, so they compare only between sites with like neighbours, and to about 0.03 electron. A positive imbalance makes Vzz more positive, but uneven p orbitals, which aren't counted, often outweigh it."]}, "run_times": {"this_property": ["r²SCAN single point with electric field gradients (6 atoms, 3,528 k-points): 8 s on 16 vCPUs (AMD EPYC).", "r²SCAN single point with electric field gradients (6 atoms, 1,800 k-points): 20 s on 4 vCPUs (Intel Xeon).", "r²SCAN single point (6 atoms, 768 k-points): 11 s on 4 vCPUs (AMD EPYC).", "Together these used 4.2 vCPU-minutes."]}}